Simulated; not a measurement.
{"formula": "SrCu6Ga6", "space_group": "Immm", "property": "plasma frequency and Fermi velocity", "method": {"name": "r²SCAN", "program": "The DFT code and BoltzTraP2 26.3.1", "known_error": "In our tests on 28 metals, its plasma frequencies missed the measured ones by 13% in the median and were mostly too high, most of all in the magnets Fe and FeSn, at 1.7 and 2.6 times the measured."}, "notes": ["BoltzTraP2 interpolated the bands from 3357 irreducible k-points. The sums over the Fermi surface are at 300 K, without spin–orbit coupling. The plasma frequency is Drude's, unscreened. All electrons are taken to have one mean free path λ, which isn't calculated. Correlations that make electrons heavier are left out."], "values": {"plasma_frequency_eV": 5.14, "rms_fermi_velocity_1e5_m_per_s": 7.31, "resistivity_times_mean_free_path_1e-16_ohm_m2": 14.6, "lowest_plasma_frequency_eV": 4.54, "highest_plasma_frequency_eV": 5.95, "resistivity_times_mean_free_path_along_best_axis_1e-16_ohm_m2": 11.6, "resistivity_times_mean_free_path_along_worst_axis_1e-16_ohm_m2": 17.2}, "structure": {"cell": {"a": 5.065, "b": 8.659, "c": 8.802}, "sites": [["Sr", "2a", 0, 0, 0], ["Cu", "4h", 0, 0.2603, 0.5], ["Cu", "8k", 0.25, 0.25, 0.25], ["Ga", "4g", 0, 0.3494, 0], ["Ga", "4i", 0, 0, 0.3517], ["Ga", "4j", 0.5, 0, 0.2088]], "relaxed_in": "r²SCAN", "starting_structure": "a calculated one from the Alexandria database"}, "ground_state": {"method": "r²SCAN", "program": "dft", "energy_above_hull_meV_per_atom": 42, "magnetic_order": "none"}, "notes_on_the_results": {"notes": ["The plasma frequency is 5.95 eV along a, 4.82 along b and 4.54 along c, with a root mean square of 5.14. On their own k-mesh, these sums have 0.28 states per eV and atom at the Fermi level.", "The resistivity times λ is 11.6 × 10⁻¹⁶ Ω m² along a, 16.3 along c and 17.2 along b, with a harmonic mean of 14.6."]}, "run_times": {"this_property": ["r²SCAN single point with band energies, 13 runs (13 atoms, 256 k-points): from 11 s (bands at 72 k-points) to 35 s (bands at 840 k-points) on 16 vCPUs (AMD EPYC), summing to 5.6 min.", "BoltzTraP2, band interpolation and Boltzmann transport, 4 runs (13 atoms, 6 bands): from 8 s (72 irreducible k-points) to 14 s (1,245 irreducible k-points) on 4 vCPUs (AMD EPYC), summing to 39 s.", "BoltzTraP2, band interpolation and Boltzmann transport (13 atoms, 6 bands, 3,357 irreducible k-points): 68 s on 32 vCPUs (AMD EPYC).", "Together these used 2.1 vCPU-hours."]}}